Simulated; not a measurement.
{"material": "Re(0001) on TiSi₂(111) (C49 structure)", "family": "metal films on ceramics with which they would react", "design": {"metal": "Re(0001)", "substrate": "C49-TiSi2(111)"}, "interface": "Re(0001) on TiSi₂(111) (C49 structure)", "metal_structure": "hcp", "model": "A clean film on a clean face, at 0 K. It is strained to a common cell with at least six of its atoms to a layer, and never to a smaller one or a multiple of that, even where the two lattices match, so it usually meets the face at many different sites. The work of adhesion is the work to part them, or twice the metal's surface energy if that is less. The contact angle follows from it by the Young–Dupré equation.", "method": "r²SCAN+rVV10 with PAW at 450 eV, in the DFT code. The learned potential PET-MAD searched for the face's reconstruction and the film's placing, and DFT relaxed the lowest that it found, with the ceramic's lower half held and the film's outer layers rigid. There is no dipole correction. Each material's crystal and surface energy, and an insulator's band edges, were calculated once beforehand, and aren't among this design's timed runs.", "check_against_measurements": {"summary": "This method failed its check. On 45 pairs that would react, changes in the work of adhesion were 1.3 J/m² from those of liquid drops, mostly read at second hand, where 0.45 was allowed and predicting none gives 0.94. Under half of the large changes had the right sign. The drops' works were divided by 0.78, for temperature. A real drop lies on the products of its reaction, while this film lies on the unreacted crystal. The angle was not scored, and the height and any barrier are unchecked.", "properties": {}}, "work_of_adhesion_J_per_m2": 3.99, "work_to_part_J_per_m2": 3.99, "work_to_part_before_sides_relax_J_per_m2": 4.66, "work_to_part_by_PET_MAD_J_per_m2": 3.77, "given_back_as_sides_relax_J_per_m2": {"film": 0.46, "ceramic": 0.2}, "contact_angle_degrees": 76, "metal_surface_energy_J_per_m2": 3.21, "ceramic_surface_energy_mean_of_both_faces_J_per_m2": 1.95, "first_layer_above_highest_ceramic_atom_angstrom": 1.82, "first_layer_to_nearest_ceramic_atom": {"Re–Si": {"least_angstrom": 2.36, "mean_angstrom": 2.54, "film_atoms": 16, "film_atoms_near_the_least": 14, "near_means_within_angstrom": 0.35}, "Re–Ti": {"least_angstrom": 2.76, "mean_angstrom": 3.3, "film_atoms": 16, "film_atoms_near_the_least": 6, "near_means_within_angstrom": 0.35}}, "in_the_top_angstrom_of_a_cell_of_the_bare_face": "3 Si and 1 Ti", "area_angstrom2": 102.9, "film_principal_strains": [0.0334, -0.0511], "angle_as_laid_between_film_shortest_in_plane_bond_and_face_shortest_repeat_degrees": 17.8, "k_mesh": [4, 2, 1], "crystals": ["TiSi₂ is indexed in Cmcm, with a = 3.521 Å, b = 13.469 Å, c = 3.562 Å, as DFT relaxed it. It started from the Materials Project's entry mp-1077503, which PET-MAD relaxed first."], "structure_relaxed_by_PET_MAD": {"cell_angstrom": [[-6.961, 0.0, 0.0], [-2.672, -14.788, 0.0], [0.0, 0.0, 28.591]], "elements": ["Si", "Si", "Si", "Ti", "Ti", "Ti", "Ti", "Ti", "Ti", "Si", "Si", "Si", "Si", "Si", "Si", "Si", "Si", "Si", "Si", "Si", "Si", "Ti", "Ti", "Ti", "Ti", "Ti", "Ti", "Si", "Si", "Si", "Si", "Si", "Si", "Si", "Si", "Si", "Si", "Si", "Si", "Ti", "Ti", "Ti", "Ti", "Ti", "Ti", "Si", "Si", "Si", "Si", "Si", "Si", "Si", "Si", "Si", "Si", "Si", "Si", "Ti", "Ti", "Ti", "Ti", "Ti", "Ti", "Si", "Si", "Si", "Si", "Si", "Si", "Si", "Si", "Si", "Re", "Re", "Re", "Re", "Re", "Re", "Re", "Re", "Re", "Re", "Re", "Re", "Re", "Re", "Re", "Re", "Re", "Re", "Re", "Re", "Re", "Re", "Re", "Re", "Re", "Re", "Re", "Re", "Re", "Re", "Re", "Re", "Re", "Re", "Re", "Re", "Re", "Re", "Re", "Re", "Re", "Re", "Re", "Re", "Re", "Re", "Re", "Re", "Re", "Re", "Re", "Re", "Re", "Re", "Re", "Re", "Re", "Re", "Re", "Re", "Re", "Re", "Re", "Re"], "positions_angstrom": [[-8.08, -6.868, 5.5], [-7.189, -1.939, 5.5], [-8.971, -11.797, 5.5], [-2.115, -9.245, 5.846], [-1.224, -4.316, 5.846], [-3.006, -14.174, 5.846], [-5.698, -6.085, 6.572], [-4.807, -1.156, 6.572], [-6.589, -11.014, 6.572], [-6.574, -8.467, 6.356], [-5.683, -3.538, 6.356], [-7.465, -13.396, 6.356], [-3.274, -5.237, 7.154], [-2.384, -0.308, 7.154], [-4.165, -10.166, 7.154], [-3.721, -7.691, 7.19], [-2.83, -2.762, 7.19], [-4.612, -12.621, 7.19], [-8.089, -9.425, 8.098], [-7.198, -4.496, 8.098], [-8.98, -14.354, 8.098], [-1.303, -6.878, 8.179], [-0.412, -1.949, 8.179], [-2.194, -11.807, 8.179], [-5.633, -8.614, 8.912], [-4.742, -3.685, 8.912], [-6.524, -13.544, 8.912], [-5.685, -6.065, 9.05], [-4.794, -1.136, 9.05], [-6.576, -10.994, 9.05], [-3.253, -7.779, 9.744], [-2.362, -2.85, 9.744], [-4.144, -12.709, 9.744], [-2.817, -5.313, 9.746], [-1.926, -0.384, 9.746], [-3.708, -10.242, 9.746], [-7.29, -7.046, 10.511], [-6.395, -2.126, 10.475], [-8.174, -11.972, 10.542], [-8.304, -9.409, 10.692], [-7.392, -4.48, 10.664], [-9.19, -14.332, 10.659], [-4.725, -6.246, 11.444], [-3.839, -1.324, 11.417], [-5.641, -11.177, 11.438], [-5.811, -8.625, 11.495], [-4.898, -3.699, 11.478], [-6.676, -13.552, 11.502], [-2.343, -5.408, 12.177], [-1.472, -0.486, 12.21], [-3.296, -10.323, 12.205], [-2.824, -7.846, 12.202], [-1.927, -2.943, 12.194], [-3.745, -12.798, 12.202], [-7.337, -9.541, 13.211], [-6.329, -4.647, 13.226], [-8.166, -14.502, 13.111], [-7.319, -6.993, 13.036], [-6.454, -2.109, 12.924], [-8.305, -11.919, 13.113], [-4.781, -8.806, 13.82], [-3.848, -3.935, 13.788], [-5.652, -13.816, 13.841], [-4.874, -6.257, 14.282], [-4.284, -1.465, 14.335], [-5.936, -11.226, 14.25], [-2.201, -7.699, 14.519], [-1.481, -2.75, 14.554], [-3.213, -12.896, 14.539], [-1.597, -5.252, 14.499], [-0.513, -0.514, 14.529], [-2.807, -10.19, 14.544], [-7.021, -12.267, 16.274], [-9.112, -14.158, 16.503], [-8.774, -16.888, 16.181], [-8.368, -19.583, 16.314], [-11.6, -13.203, 16.483], [-11.282, -15.968, 16.542], [-10.792, -18.783, 16.578], [-10.462, -21.544, 16.411], [-10.099, -24.278, 16.263], [-13.656, -14.947, 16.37], [-13.23, -17.765, 16.325], [-12.93, -20.606, 16.259], [-12.621, -23.422, 16.526], [-9.436, -11.473, 16.494], [-15.03, -22.394, 16.31], [-14.56, -25.183, 16.336], [-7.943, -10.956, 18.57], [-10.062, -12.867, 18.665], [-9.672, -15.647, 18.596], [-9.272, -18.357, 18.628], [-12.504, -11.892, 18.539], [-12.14, -14.672, 18.65], [-11.774, -17.479, 18.676], [-11.421, -20.29, 18.636], [-11.008, -23.026, 18.58], [-7.588, -13.722, 18.619], [-14.205, -16.54, 18.488], [-13.827, -19.307, 18.462], [-13.489, -22.067, 18.583], [-13.099, -24.892, 18.655], [-8.936, -21.132, 18.545], [-15.539, -23.932, 18.466], [-7.048, -12.241, 20.866], [-9.122, -14.09, 20.866], [-8.753, -16.862, 20.866], [-8.384, -19.635, 20.866], [-11.565, -13.166, 20.866], [-11.196, -15.938, 20.866], [-10.827, -18.711, 20.866], [-10.458, -21.484, 20.866], [-10.089, -24.256, 20.866], [-13.64, -15.014, 20.866], [-13.27, -17.787, 20.866], [-12.901, -20.559, 20.866], [-12.532, -23.332, 20.866], [-9.491, -11.317, 20.866], [-14.976, -22.408, 20.866], [-14.606, -25.181, 20.866], [-7.985, -11.009, 23.091], [-10.059, -12.858, 23.091], [-9.69, -15.63, 23.091], [-9.321, -18.403, 23.091], [-12.503, -11.933, 23.091], [-12.134, -14.706, 23.091], [-11.765, -17.479, 23.091], [-11.396, -20.251, 23.091], [-11.026, -23.024, 23.091], [-7.616, -13.782, 23.091], [-14.208, -16.554, 23.091], [-13.839, -19.327, 23.091], [-13.47, -22.1, 23.091], [-13.101, -24.873, 23.091], [-8.952, -21.176, 23.091], [-15.544, -23.948, 23.091]]}, "structure_relaxed_by_DFT": {"cell_angstrom": [[-6.961, 0.0, 0.0], [-2.672, -14.788, 0.0], [0.0, 0.0, 28.591]], "elements": ["Si", "Si", "Si", "Ti", "Ti", "Ti", "Ti", "Ti", "Ti", "Si", "Si", "Si", "Si", "Si", "Si", "Si", "Si", "Si", "Si", "Si", "Si", "Ti", "Ti", "Ti", "Ti", "Ti", "Ti", "Si", "Si", "Si", "Si", "Si", "Si", "Si", "Si", "Si", "Si", "Si", "Si", "Ti", "Ti", "Ti", "Ti", "Ti", "Ti", "Si", "Si", "Si", "Si", "Si", "Si", "Si", "Si", "Si", "Si", "Si", "Si", "Ti", "Ti", "Ti", "Ti", "Ti", "Ti", "Si", "Si", "Si", "Si", "Si", "Si", "Si", "Si", "Si", "Re", "Re", "Re", "Re", "Re", "Re", "Re", "Re", "Re", "Re", "Re", "Re", "Re", "Re", "Re", "Re", "Re", "Re", "Re", "Re", "Re", "Re", "Re", "Re", "Re", "Re", "Re", "Re", "Re", "Re", "Re", "Re", "Re", "Re", "Re", "Re", "Re", "Re", "Re", "Re", "Re", "Re", "Re", "Re", "Re", "Re", "Re", "Re", "Re", "Re", "Re", "Re", "Re", "Re", "Re", "Re", "Re", "Re", "Re", "Re", "Re", "Re", "Re", "Re"], "positions_angstrom": [[-8.08, -6.868, 5.5], [-7.189, -1.939, 5.5], [-8.971, -11.797, 5.5], [-2.115, -9.245, 5.846], [-1.224, -4.316, 5.846], [-3.006, -14.174, 5.846], [-5.698, -6.085, 6.572], [-4.807, -1.156, 6.572], [-6.589, -11.014, 6.572], [-6.574, -8.467, 6.356], [-5.683, -3.538, 6.356], [-7.465, -13.396, 6.356], [-3.274, -5.237, 7.154], [-2.384, -0.308, 7.154], [-4.165, -10.166, 7.154], [-3.721, -7.691, 7.19], [-2.83, -2.762, 7.19], [-4.612, -12.621, 7.19], [-8.089, -9.425, 8.098], [-7.198, -4.496, 8.098], [-8.98, -14.354, 8.098], [-1.303, -6.878, 8.179], [-0.412, -1.949, 8.179], [-2.194, -11.807, 8.179], [-5.633, -8.614, 8.912], [-4.742, -3.685, 8.912], [-6.524, -13.544, 8.912], [-5.685, -6.065, 9.05], [-4.794, -1.136, 9.05], [-6.576, -10.994, 9.05], [-3.253, -7.779, 9.744], [-2.362, -2.85, 9.744], [-4.144, -12.709, 9.744], [-2.817, -5.313, 9.746], [-1.926, -0.384, 9.746], [-3.708, -10.242, 9.746], [-7.267, -7.053, 10.525], [-6.376, -2.13, 10.504], [-8.165, -11.972, 10.551], [-8.291, -9.419, 10.681], [-7.384, -4.498, 10.665], [-9.17, -14.341, 10.652], [-4.731, -6.254, 11.444], [-3.837, -1.328, 11.436], [-5.643, -11.185, 11.443], [-5.798, -8.63, 11.512], [-4.881, -3.701, 11.493], [-6.667, -13.546, 11.513], [-2.354, -5.419, 12.188], [-1.464, -0.492, 12.215], [-3.283, -10.341, 12.213], [-2.819, -7.868, 12.202], [-1.91, -2.96, 12.202], [-3.723, -12.797, 12.214], [-7.316, -9.559, 13.207], [-6.308, -4.675, 13.212], [-8.145, -14.51, 13.115], [-7.309, -7.017, 13.056], [-6.433, -2.124, 12.983], [-8.283, -11.931, 13.133], [-4.758, -8.853, 13.837], [-3.868, -3.942, 13.812], [-5.656, -13.82, 13.862], [-4.888, -6.313, 14.279], [-4.156, -1.451, 14.255], [-5.95, -11.242, 14.257], [-2.244, -7.68, 14.538], [-1.548, -2.777, 14.578], [-3.174, -12.944, 14.563], [-1.578, -5.304, 14.516], [-0.634, -0.508, 14.53], [-2.756, -10.209, 14.564], [-6.999, -12.361, 16.286], [-9.099, -14.307, 16.539], [-8.746, -17.014, 15.739], [-8.367, -19.674, 16.392], [-11.58, -13.289, 16.511], [-11.238, -16.086, 16.597], [-10.786, -18.842, 16.583], [-10.442, -21.606, 16.45], [-10.082, -24.373, 16.422], [-13.639, -15.051, 16.405], [-13.292, -17.831, 16.415], [-12.941, -20.669, 16.26], [-12.596, -23.474, 16.549], [-9.414, -11.561, 16.488], [-15.042, -22.485, 16.332], [-14.539, -25.239, 16.354], [-7.914, -11.024, 18.566], [-10.034, -12.927, 18.652], [-9.636, -15.721, 18.619], [-9.28, -18.421, 18.62], [-12.474, -11.956, 18.527], [-12.109, -14.737, 18.652], [-11.763, -17.535, 18.684], [-11.417, -20.336, 18.594], [-10.981, -23.075, 18.599], [-7.559, -13.769, 18.611], [-14.209, -16.584, 18.509], [-13.817, -19.355, 18.507], [-13.464, -22.128, 18.558], [-13.064, -24.956, 18.636], [-8.926, -21.192, 18.572], [-15.493, -23.992, 18.51], [-7.058, -12.342, 20.88], [-9.132, -14.19, 20.88], [-8.764, -16.963, 20.88], [-8.394, -19.736, 20.88], [-11.576, -13.266, 20.88], [-11.207, -16.039, 20.88], [-10.838, -18.812, 20.88], [-10.469, -21.584, 20.88], [-10.1, -24.357, 20.88], [-13.65, -15.115, 20.88], [-13.281, -17.887, 20.88], [-12.912, -20.66, 20.88], [-12.543, -23.433, 20.88], [-9.502, -11.418, 20.88], [-14.986, -22.509, 20.88], [-14.617, -25.281, 20.88], [-7.996, -11.11, 23.105], [-10.07, -12.958, 23.105], [-9.701, -15.731, 23.105], [-9.332, -18.504, 23.105], [-12.513, -12.034, 23.105], [-12.144, -14.807, 23.105], [-11.775, -17.579, 23.105], [-11.406, -20.352, 23.105], [-11.037, -23.125, 23.105], [-7.627, -13.882, 23.105], [-14.218, -16.655, 23.105], [-13.849, -19.428, 23.105], [-13.48, -22.201, 23.105], [-13.111, -24.973, 23.105], [-8.963, -21.276, 23.105], [-15.555, -24.049, 23.105]]}, "notes_on_the_results": {"warnings": ["The ceramic itself would cleave for less than the work of adhesion, at 3.91 J/m².", "By PET-MAD's energies of known phases, these two would react, by 0.28 eV an atom. This is their contact before any new phase has grown."]}, "run_times": ["search of a film's placings with PET-MAD (136 atoms): 85 s on 16 vCPUs (Intel Xeon).", "r²SCAN+rVV10 relaxation of a slab, 5 runs (64 to 136 atoms): 61 to 1,058 s each on 16 vCPUs (Intel Xeon)."]}